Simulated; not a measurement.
{"formula": "Sc6Se2S3", "space_group": "C2/m", "property": "electric field gradients and quadrupole couplings", "method": {"name": "r²SCAN", "program": "dft", "known_error": "In our tests on 74 crystals, 83 quadrupole couplings of various elements lay typically 10% from the measured ones, and within 25% four times in five, though small ones can be far off."}, "notes": ["The gradients are for atoms at rest. Vzz is the tensor's principal value of largest size. A coupling is the size of eQVzz/h, for the isotope's tabulated quadrupole moment Q (Stone, IAEA, INDC(NDS)-0833, 2021). A site's number counts its element's sites in the structure's order."], "caution": "Some of these results are doubtful; see the notes after them.", "values": {"sites": {"Sc1": {"Vzz_1e21_V_per_m2": 0.6, "asymmetry": 0.29, "Vzz_axis": "at 30° to its shortest bond (to S)", "isotope": "45Sc", "quadrupole_coupling_size_MHz": 3.17, "highest_NQR_line_MHz": 0.674}, "Sc2": {"Vzz_1e21_V_per_m2": 0.66, "asymmetry": 0.29, "Vzz_axis": "at 19° to its shortest bond (to S)", "isotope": "45Sc", "quadrupole_coupling_size_MHz": 3.5, "highest_NQR_line_MHz": 0.744}, "Se": {"Vzz_1e21_V_per_m2": 0.22, "asymmetry": 0.76}, "S1": {"Vzz_1e21_V_per_m2": 0.43, "asymmetry": 0.87, "isotope": "33S", "quadrupole_coupling_size_MHz": 0.728, "highest_NQR_line_MHz": 0.407}, "S2": {"Vzz_1e21_V_per_m2": -0.28, "asymmetry": 0.75, "isotope": "33S", "quadrupole_coupling_size_MHz": 0.474, "highest_NQR_line_MHz": 0.259}}}, "structure": {"cell": {"a": 6.404, "b": 11.106, "c": 6.496, "beta": 109.42}, "sites": [["Sc", "4i", 0.2583, 0, 0.2765], ["Sc", "8j", 0.2447, 0.166, 0.732], ["Se", "4g", 0, 0.1652, 0], ["S", "2c", 0, 0, 0.5], ["S", "4h", 0, 0.3305, 0.5]], "relaxed_in": "r²SCAN", "starting_structure": "a calculated one from the Alexandria database"}, "ground_state": {"method": "r²SCAN", "program": "dft", "energy_above_hull_meV_per_atom": 53, "magnetic_order": "none"}, "notes_on_the_results": {"notes": ["At Se, S1 and S2, a coarser mesh of k-points may change the gradient by up to a quarter, or by 0.04 × 10²¹ V/m² where it is small.", "Where the asymmetry is near 1, Vzz's sign and axis say little."]}, "run_times": {"this_property": ["r²SCAN single point with electric field gradients, 2 runs (11 atoms): 12 s (8×8×8 k-mesh) and 18 s (900 k-points) on 16 vCPUs (AMD EPYC)."]}}